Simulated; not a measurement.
{"formula": "RhPt9In2", "space_group": "P4/mmm", "property": "electric field gradients and quadrupole couplings", "method": {"name": "r²SCAN", "program": "our DFT code", "known_error": "In our tests on 74 crystals, none a known magnet or with a U, 83 quadrupole couplings lay typically 10% from the measured ones, but small ones can be far off, and in four salts with nearly degenerate d orbitals Fe's Mössbauer splittings were mostly 1.6 to 3 times too large."}, "notes": ["The gradients are for atoms at rest. Vzz is the tensor's principal value of largest size. A coupling is the size of eQVzz/h, for the isotope's tabulated quadrupole moment Q (Stone, IAEA, INDC(NDS)-0833, 2021). A site's number counts its element's sites in the structure's order. The gradients are calculated with harder PAW data than usual, which can change the gradients at elements other than Pt by about a tenth.", "Spin–orbit coupling is left out, which can move the gradients at and beside Pt and In. In our tests it moved some heavy elements' by next to nothing, and Bi's in Bi₂Se₃ by over half.", "The gradients are those of the magnetic state, whose order, uneven filling of the orbitals or slight distortion can give a site a gradient or an asymmetry that the structure's symmetry forbids. Where it makes a site's atoms differ, the largest is given. An NQR line leaves out the hyperfine field of that order, which would split it.", "The remaining notes are on the crystal's structure and ground state.", "The magnetic orders were compared without spin–orbit coupling, which is strong on Rh, and can change which is lowest.", "r²SCAN can give a metal moments that are too large, or that the real one lacks, and can choose the wrong order."], "caution": "Some of these results are doubtful; see the notes after them.", "structure": {"cell": {"a": 3.987, "c": 11.924}, "sites": [["Rh", "1a", 0, 0, 0], ["Pt", "1c", 0.5, 0.5, 0], ["Pt", "2e", 0, 0.5, 0.5], ["Pt", "2h", 0.5, 0.5, 0.3301], ["Pt", "4i", 0, 0.5, 0.1604], ["In", "2g", 0, 0, 0.331]], "relaxed_in": "r²SCAN", "starting_structure": "a calculated one from the Alexandria database"}, "values": {"sites": {"Rh": {"Vzz_1e21_V_per_m2": 0.64, "asymmetry": 0.0}, "In": {"Vzz_1e21_V_per_m2": -0.2, "asymmetry": 0.0, "isotope": "115In", "quadrupole_coupling_size_MHz": 3.66, "highest_NQR_line_MHz": 0.61}}}, "ground_state": {"method": "r²SCAN", "program": "our DFT code", "energy_above_hull_meV_per_atom": 16, "magnetic_order": "ferromagnetic"}, "notes_on_the_results": {"notes": ["At Pt1, a coarser mesh of k-points changes the gradient by 12%.", "By Löwdin's projections, Pt2's d orbitals hold 9.03 electrons, and dxy + dx²−y² − (dxz + dyz)/2 − dz² is +0.04, with z along the axis of Vzz; Pt3's d orbitals hold 9.04 electrons, and dxy + dx²−y² − (dxz + dyz)/2 − dz² is +0.05, with z along the axis of Vzz; Pt4's d orbitals hold 8.98 electrons, and dxy + dx²−y² − (dxz + dyz)/2 − dz² is +0.03, with z along the axis of Vzz. These counts move charge from anions to cations, so they compare only between sites with like neighbours, and to about 0.03 electron. A positive imbalance makes Vzz more positive, but uneven p orbitals, which aren't counted, often outweigh it.", "The gradient at Pt1, Pt2, Pt3 and Pt4 is what is left of large parts that cancel. In our repeats of gradients over 0.3 × 10²¹ V/m² that passed our other checks, our DFT code's and VASP's sizes differed by over a quarter at 3 of 36 sites of Pd and 12 of 55 of Pt.", "At Rh and In, a coarser mesh of k-points may change the gradient by up to a quarter, or by 0.04 × 10²¹ V/m² where it is small."]}, "run_times": {"this_property": ["Our DFT code, r²SCAN single point with electric field gradients, 2 runs (12 atoms, spin-polarised, 800 eV cutoff): 99 s (486 k-points) and 1.7 min (968 k-points) on 16 vCPUs (Intel Xeon).", "Our DFT code, r²SCAN single point (12 atoms, 648 k-points, spin-polarised): 41 s on 16 vCPUs (Intel Xeon).", "Together these used 65 vCPU-minutes."]}}